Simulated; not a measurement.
{"formula": "LiRhF6", "space_group": "R-3", "property": "surface energy and band edges", "of": {"face": "(1 0 -1 4)", "termination": "F, with F at 0.74 Å beneath it as cut"}, "method": {"name": "r²SCAN on a slab, with HSE06 for the band edges that are marked so", "program": "dft", "known_error": "Magnets with a gap are untested, and on ten faces of other crystals ionisation energies were on average 0.8 eV too low in r²SCAN and 0.4 eV off in HSE06, and up to 1.7 and 1.1 too low."}, "notes": ["The slab was started in the crystal's magnetic order, and no other was tried at the face.", "The moments are sizes, for each element's outermost atoms, however deep those lie. Each is within a sphere whose radius is about 0.4 of its atom's shortest bond, so a change in that bond at the face changes the value by that alone.", "The cut isn't flat, but goes round some atoms.", "The cut breaks 11.0 Li–F (1.98 to 2.01 Å) bonds per nm², for the two new faces together.", "The slab's atoms weren't shaken in DFT, so any distortion that orders the orbitals at the face may have been missed. In our tests with a U on six faces whose ions have a choice of orbitals, shaking lowered two surface energies, by 12 and 23%.", "The slab is bare and stoichiometric. A learned potential (PET-OMat) chose its cut and starting positions, from which r²SCAN relaxed it, with its middle held. A reconstruction may have been missed.", "The remaining notes are on the crystal's structure and ground state.", "r²SCAN can choose the wrong magnetic order, or give one to a crystal that really has none."], "caution": "Some of these results are doubtful; see the notes after them.", "structure": {"cell": {"a": 4.96, "c": 13.51}, "sites": [["Li", "3a", 0, 0, 0], ["Rh", "3b", 0, 0, 0.5], ["F", "18f", 0.0154, 0.3741, 0.2472]], "relaxed_in": "r²SCAN", "starting_structure": "a measured one from the Crystallography Open Database", "slab": {"atoms": 48, "thickness_A": 15.9, "surface_cell": {"a": 4.94, "b": 7.34, "gamma": 89.6}}}, "values": {"surface_energy_J_per_m2": 0.21, "ionisation_energy_eV": 8.51, "electron_affinity_eV": 8.2, "ionisation_energy_hse06_eV": 10.6, "electron_affinity_hse06_eV": 8.65, "gap_at_face_eV": 0.32, "tensile_surface_stress_averaged_over_directions_N_per_m": 0.2, "outer_atoms_move_out_from_slab_middle_A": {"F": 0.05}, "moment_within_spheres_of_topmost_atoms_μB": {"Rh": 1.02}, "their_moment_within_spheres_in_the_crystal_μB": {"Rh": 0.99}}, "ground_state": {"method": "r²SCAN", "program": "dft", "energy_above_hull_meV_per_atom": 0, "magnetic_order": "antiferromagnetic"}, "notes_on_the_results": {"notes": ["HSE06 changes the step in potential across the face by 0.7 eV, far more than usual, so its band edges are less sure.", "The remaining notes are on the crystal's structure and ground state.", "In its magnetic order, a distortion strains the crystal by up to 0.8% and shifts atoms by up to 0.02 Å, which is averaged out in the structure that is given.", "Without a U, the gap in r²SCAN of a compound with moments on an open d shell can be several times too narrow.", "The ground state leaves out spin–orbit coupling, which is strong on Rh, and can change or remove the moments, and with them the order and any gap."]}, "run_times": {"this_property": ["The learned potential PET-OMat, first guess at the structure, which DFT may not use (16 atoms): 8 s on 4 vCPUs (AMD EPYC).", "The learned potential PET-OMat, screening and relaxations of candidate slabs, 4 runs: from 2.0 min (at most 96 atoms, 1 face) to 8.1 min (at most 96 atoms, 12 faces) on 16 vCPUs (AMD EPYC), summing to 20 min.", "r²SCAN relaxation in a fixed cell, 7 runs (spin-polarised, cell with vacuum): from 69 s (32 atoms, 15 k-points, 6 steps) to 4.5 min (48 atoms, 40 k-points, 5 steps) on 16 vCPUs (AMD EPYC), summing to 18 min.", "r²SCAN single point, 12 runs (spin-polarised): from 12 s (16 atoms, 180 k-points) to 7.1 min (48 atoms, 88 k-points, cell with vacuum) on 16 vCPUs (AMD EPYC), summing to 24 min.", "r²SCAN single point with band energies, 4 runs (spin-polarised): from 11 s (16 atoms, 96 k-points, bands at 1 k-point) to 8.1 min (48 atoms, 88 k-points, bands at 29 k-points, cell with vacuum) on 16 vCPUs (AMD EPYC), summing to 18 min.", "r²SCAN single point with band energies (16 atoms, 48 k-points, bands at 1 k-point, spin-polarised): 16 s on 4 vCPUs (AMD EPYC).", "HSE06 single point with band energies (16 atoms, 48 k-points, bands at 4 k-points, spin-polarised): 64 s on 16 vCPUs (AMD EPYC).", "HSE06 single point, 3 runs (spin-polarised, cell with vacuum): from 4.2 min (32 atoms, 15 k-points) to 5.5 min (48 atoms, 8 k-points) on 16 vCPUs (AMD EPYC), summing to 14 min.", "Together these used 25 vCPU-hours.", "These runs were for 3 cuts of its faces together."]}}